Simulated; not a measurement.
{"formula": "Mn3Sn(PO4)6", "space_group": "P1", "property": "orbital make-up of the electronic states", "method": {"name": "r²SCAN+U (U = 1.7 eV on Mn), with Löwdin's projections of the states", "program": "our DFT code", "known_error": "In our tests on eleven compounds of Cr to Ni, VASP's U, which acts on other orbitals than our DFT code's, gave the d states 1 to 9 points more of the valence edge, in one made the lowest empty state another band's, and moved the d states' centre up by up to 0.4 eV and the anion's p down by up to 0.6 in the five where those were compared, while another choice of orbitals often changes a share by 10 to 60% of itself."}, "notes": ["Our DFT code projects the states on free atoms' orbitals, made orthogonal by Löwdin's method, and our own script averages over energy, so counts and shares are approximate.", "A shell's centre is the mean energy of the middle 80% of its filled states, over all its element's atoms, and its marks are the means around their 10% and 90% points. Its count includes its share of the bonds, so a formally empty shell has one too.", "What a shell has below the lowest energy that is counted, as in the 2s bands of N, O and F, is left out, so its count can be short.", "Energies are from the valence-band top, and states are counted down to −12 eV, or −17 for Sn 5s. A shell may have gaps between its marks, so its centre is a mean and needn't be a level. Weight in a distant band can pull a mark far out, and the centre too.", "The U lowers the filled states of the shell that it acts on and raises the empty ones, so these figures depend on its size.", "The shares of the highest filled and the lowest empty state are means over any states that are degenerate with them. Those within 0.3 eV can differ, since a flatter band nearby can outweigh that state.", "The rest of the states lies in shells that aren't named, such as most elements' outer s, or in no orbital, as between the atoms. Most metals' empty p shells aren't projected on, so their neighbours' counts and shares take in part of that weight.", "These states are calculated without spin–orbit coupling, which would split Sn 5p.", "The remaining notes are on the crystal's structure and ground state.", "In our tests on oxides, the gap in r²SCAN with a U missed measured ones by 0.5 eV on average, and was about as often too wide as too narrow.", "r²SCAN+U can choose the wrong magnetic order, or give one to a crystal that really has none."], "caution": "The crystal's structure or ground state is in some doubt; see the notes after the results.", "structure": {"cell": {"a": 8.186, "b": 8.209, "c": 8.637, "alpha": 61.69, "beta": 89.78, "gamma": 60.17}, "sites": [["Mn", "1a", 0, 0, 0], ["Mn", "1a", 0.2105, 0.577, 0.6297], ["Mn", "1a", 0.7126, 0.5916, 0.1074], ["Sn", "1a", 0.499, 0.018, 0.4697], ["P", "1a", 0.0955, 0.0883, 0.2974], ["P", "1a", 0.3173, 0.0859, 0.8084], ["P", "1a", 0.3974, 0.518, 0.3008], ["P", "1a", 0.6014, 0.503, 0.8111], ["P", "1a", 0.8303, 0.7826, 0.3029], ["P", "1a", 0.8966, 0.7922, 0.8056], ["O", "1a", 0.1029, 0.6681, 0.7878], ["O", "1a", 0.1143, 0.0637, 0.1301], ["O", "1a", 0.1531, 0.8698, 0.4726], ["O", "1a", 0.1675, 0.0214, 0.8473], ["O", "1a", 0.2029, 0.6993, 0.139], ["O", "1a", 0.2309, 0.1589, 0.3113], ["O", "1a", 0.2427, 0.3028, 0.7987], ["O", "1a", 0.3434, 0.1123, 0.6268], ["O", "1a", 0.36, 0.4883, 0.4824], ["O", "1a", 0.4576, 0.4433, 0.7907], ["O", "1a", 0.4735, 0.3077, 0.3016], ["O", "1a", 0.5144, 0.9013, 0.9676], ["O", "1a", 0.5446, 0.5864, 0.265], ["O", "1a", 0.5571, 0.7098, 0.635], ["O", "1a", 0.5862, 0.5347, 0.9748], ["O", "1a", 0.621, 0.9047, 0.3115], ["O", "1a", 0.7434, 0.9384, 0.6188], ["O", "1a", 0.8132, 0.3119, 0.8502], ["O", "1a", 0.8517, 0.9687, 0.1577], ["O", "1a", 0.8601, 0.6176, 0.2502], ["O", "1a", 0.8662, 0.6125, 0.9488], ["O", "1a", 0.8772, 0.9496, 0.8629], ["O", "1a", 0.8811, 0.2727, 0.2607], ["O", "1a", 0.9814, 0.6494, 0.4913]], "relaxed_in": "r²SCAN+U (U = 1.7 eV on Mn)", "starting_structure": "a calculated one from the Materials Project"}, "values": {"filled_shells": {"Mn 3d": {"electrons_per_atom": 4.7, "centre_eV": -4.11, "lower_mark_eV": -6.6, "upper_mark_eV": -1.1}, "Sn 5s": {"electrons_per_atom": 0.6, "centre_eV": -8.56, "lower_mark_eV": -9.5, "upper_mark_eV": -4.5}, "Sn 5p": {"electrons_per_atom": 0.9, "centre_eV": -5.84, "lower_mark_eV": -8.4, "upper_mark_eV": -2.3}, "P 3p": {"electrons_per_atom": 1.0, "centre_eV": -5.0, "lower_mark_eV": -6.6, "upper_mark_eV": -2.1}, "O 2p": {"electrons_per_atom": 5.0, "centre_eV": -2.8, "lower_mark_eV": -6.7, "upper_mark_eV": -0.4}}, "shares_within_0.3_eV_of_the_valence_band_top_percent": {"O 2p": 96, "Mn 3d": 3, "the rest": 2}, "shares_within_0.3_eV_of_the_conduction_band_bottom_percent": {"O 2p": 98, "Mn 3d": 1, "the rest": 1}, "shares_of_the_highest_filled_state_percent": {"O 2p": 97, "Mn 3d": 1, "the rest": 1}, "shares_of_the_lowest_empty_state_percent": {"O 2p": 97, "Mn 3d": 1, "the rest": 1}}, "ground_state": {"method": "r²SCAN+U", "program": "our DFT code", "energy_above_hull_meV_per_atom": 87, "magnetic_order": "antiferromagnetic", "kind_of_order_is_decided_in_this_method": false}, "notes_on_the_results": {"notes": ["The remaining notes are on the crystal's structure and ground state.", "The crystal's relaxation began in space group R3 with 34 atoms in the primitive cell, and didn't keep that symmetry.", "The magnetic order is undecided, since the lowest states are too close to rank with confidence.", "Against the structure on which the magnetic orders were first compared, the lowest one's relaxation shifts atoms by up to 0.20 Å.", "The magnetic order is in doubt, since the runs that ranked the orders may have filled the orbitals differently.", "The electrons with a U may settle in several states, and this is the lowest that a search found in this cell.", "The ground state's band edges weren't searched for again with spin–orbit coupling, so its gap with that may be too wide."]}, "run_times": {"this_property": ["Our DFT code, r²SCAN+U single point with density of states (68 atoms, 48 k-points, 320-point k-mesh for the density of states, spin-polarised): 27 min on 16 vCPUs (AMD EPYC)."]}}